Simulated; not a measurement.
{"formula": "K3B3O4(OH)4·2H2O", "space_group": "Cmc2_1", "property": "piezoelectric response", "method": {"name": "r²SCAN, from the Berry phases and stresses of strained cells, the Born charges and the vibrations at Γ, at 0 K", "program": "dft", "known_error": "In our tests of r²SCAN on three crystals like wurtzite, d₃₃ was 2 to 20% from the measured one, and a soft crystal's coefficients, or those whose electrons' and atoms' parts largely cancel, can be much further off."}, "notes": ["The H nuclei's zero-point motion is left out, and can change the response greatly where a hydrogen bond is short or a group of atoms turns easily.", "The coefficients are the independent ones of one domain, in Voigt's notation, with x along a and y in the plane of a and b. e is for a held strain, and d for a free crystal. Both change sign in the inverted crystal.", "The remaining notes are on the crystal's structure and ground state.", "The gap in r²SCAN is typically 20 to 30% too narrow, by our tests."], "structure": {"cell": {"a": 13.612, "b": 7.797, "c": 8.989}, "sites": [["K", "4a", 0, 0.0623, 0], ["K", "8b", 0.2116, 0.4519, 0.0077], ["H", "8b", 0.0776, 0.272, 0.5356], ["H", "8b", 0.1007, 0.2225, 0.7596], ["H", "8b", 0.1601, 0.0484, 0.77], ["H", "8b", 0.2321, 0.2184, 0.2403], ["B", "4a", 0, 0.4779, 0.7421], ["B", "8b", 0.092, 0.2522, 0.3052], ["O", "4a", 0, 0.1685, 0.2745], ["O", "4a", 0, 0.3115, 0.697], ["O", "8b", 0.0882, 0.438, 0.2657], ["O", "8b", 0.1249, 0.2319, 0.4616], ["O", "8b", 0.1592, 0.1672, 0.8077], ["O", "8b", 0.169, 0.1677, 0.2122]], "relaxed_in": "r²SCAN", "starting_structure": "a measured one from the Crystallography Open Database"}, "values": {"largest_longitudinal_e_C_per_m2": 0.23, "largest_longitudinal_d_pC_per_N": 6.7, "largest_shear_d_pC_per_N": 15.1, "size_of_hydrostatic_d_pC_per_N": null, "largest_longitudinal_g_mV_m_per_N": 118, "largest_thickness_coupling_k2_percent": null, "largest_shear_thickness_coupling_k2_percent": 4.9, "largest_clamped_film_e31f_C_per_m2": 0.29, "largest_harvesting_figure_GPa": 1.5, "e_C_per_m2": {"e15": -0.18, "e24": -0.13, "e31": -0.13, "e32": -0.1, "e33": 0.23}, "d_pC_per_N": {"d15": -15.1, "d24": -13.5, "d31": -3.6, "d32": -1.8, "d33": 6.7}, "elastic_constants_GPa": {"C11": 73.0, "C12": 29.9, "C13": 28.0, "C22": 65.2, "C23": 18.5, "C33": 53.9, "C44": 9.4, "C55": 12.2, "C66": 19.3}}, "ground_state": {"method": "r²SCAN", "program": "dft", "energy_above_hull_meV_per_atom": 0, "magnetic_order": "none"}, "notes_on_the_results": {"notes": ["The longitudinal e is largest in size along c, at +0.23 C/m². Of that, −0.16 comes from the electrons with the atoms held, and +0.39 from the atoms' shifts.", "The coupling k² of a plate's longitudinal thickness vibration is too unsure to count as a result, since a strain or a vibration is so soft that a small error in its stiffness would change it by more than a quarter. A shear thickness vibration's k² is up to 4.9%, with the normal along a. Its motion is along (x, y, z) = (0.00, 0.00, 1.00), with an e of 0.18 C/m² in size and a stiffness at zero field of 12.2 GPa. The static permittivity along that normal is 6.2.", "In a film that its substrate holds in the plane, the transverse coefficient e₃₁,f, which is the charge on its faces for a stretch in the plane, is up to 0.29 C/m² in size, with the film's normal along (x, y, z) = (0.86, 0.00, 0.51). With that normal, e₃₁,f is +0.29 C/m² for a stretch along (x, y, z) = (−0.51, 0.00, 0.86), against +0.01 for one across that. Of the +0.29, −0.07 comes from the electrons with the atoms held, and +0.36 from the atoms' shifts. The harvesting figure e₃₁,f²/ε is up to 1.5 GPa, with the normal along (x, y, z) = (0.86, 0.00, 0.51), where the film's relative permittivity is 6.2.", "In size, the largest longitudinal d is 6.7 pC/N, along c. The largest voltage coefficient g of a plate with electrodes on its faces, which is d over the free crystal's permittivity, both along its normal, is 118 mV m/N, along c. The largest shear coefficient of any cut is 15.1 pC/N in size, with the field along a, and the shear in a plane that contains the field. The hydrostatic coefficient is too unsure to count as a result, since a small error in the forces would change it by more than a quarter. The least principal strain coefficient for a field along the polar axis is too unsure to count as a result, since a small error in the forces would change it by more than a quarter. The smaller entries of d are as uncertain, though the largest is firm.", "Those oversensitive figures came out as follows: the longitudinal k² 1.7%, the hydrostatic coefficient 1.3 pC/N and the least principal strain coefficient −3.6 pC/N."]}, "run_times": {"this_property": ["r²SCAN DFPT Γ-point phonons, permittivity and Born charges with their ground state (48 atoms, 3×3×3 k-mesh, further k-points of its own for the field's response): 4.8 min on 16 vCPUs (Intel Xeon).", "r²SCAN single point with Berry-phase polarisation, 7 runs (48 atoms, 48 k-points): 9 to 13 s each on 16 vCPUs, summing to 75 s.", "Together these used 97 vCPU-minutes."]}}